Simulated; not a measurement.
{"formula": "KAgAl2Cl8", "space_group": "R-3", "property": "band gap", "method": {"name": "HSE06, without phonons or spin–orbit coupling, but for the values that name the coupling", "program": "dft"}, "notes": ["Coordinates of k are in the reciprocal axes of the conventional cell."], "values": {"band_gap_eV": 5.34, "gap_type": "indirect", "valence_top_at": "zone-boundary point k = (0.5, 0, 0.5)", "conduction_bottom_at": "Γ", "least_direct_gap_eV": 5.5, "least_direct_gap_at": "Γ", "band_gap_with_spin_orbit_eV": 5.31}, "structure": {"cell": {"a": 6.294, "c": 26.653}, "sites": [["K", "3a", 0, 0, 0], ["Ag", "3b", 0, 0, 0.5], ["Al", "6c", 0, 0, 0.2514], ["Cl", "6c", 0, 0, 0.3317], ["Cl", "18f", -0.0023, 0.3541, 0.44]], "relaxed_in": "r²SCAN+rVV10", "starting_structure": "a calculated one from the Alexandria database"}, "ground_state": {"method": "r²SCAN+rVV10", "program": "dft", "energy_above_hull_meV_per_atom": 4, "band_gap_eV": 4.32, "magnetic_order": "none"}, "notes_on_the_results": {"notes": ["The gap with spin–orbit coupling is HSE06's, less the 0.03 eV that the coupling takes from the gap in r²SCAN on this structure."], "on_the_method": {"known_error": "In our tests on ten ionic halides to which it gave 4 to 6 eV, HSE06 was 1.1 to 2.6 eV narrower than the measured band gap."}}, "run_times": {"this_property": ["HSE06 single point with band energies (12 atoms, 25 k-points, bands at 3 k-points): 9 s on 16 vCPUs (AMD EPYC).", "r²SCAN single point, 2 runs (12 atoms): 7 s (32 k-points) and 7 s (196 k-points) on 4 vCPUs (AMD EPYC).", "r²SCAN single point with band energies, 3 runs (12 atoms, 32 k-points): from 7 s (bands at 25 k-points) to 8 s (bands at 15 k-points) on 4 vCPUs (AMD EPYC), summing to 23 s.", "r²SCAN+SOC single point with band energies (12 atoms, 32 k-points, with a search for the band edges over many further k-points): 7 s on 16 vCPUs (AMD EPYC).", "Together these used 6.7 vCPU-minutes.", "Of these, the runs added for a study of the band edges with spin–orbit coupling (methods run: r²SCAN, r²SCAN+SOC) used 4.3 vCPU-minutes.", "A calculation may also rest on runs that weren't added for it."]}}